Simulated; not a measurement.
{"formula": "EuCd2P2", "space_group": "P-3m1", "property": "relaxed structure and ground state", "method": {"name": "LDA", "program": "dft", "in_general": "The crystal is relaxed with density functional theory in a plane-wave PAW code, using LDA, the local density approximation, with spin. DFT starts from a learned potential's guess (PET-MAD or PET-OMat) where that lies near the starting structure, and from the starting structure too where the guess goes far. A few collinear magnetic orders are tried wherever a moment survives, and the relaxation keeps the starting symmetry unless such an order lowers it. All this is at 0 K, for perfectly ordered crystals, without zero-point energy, spin–orbit coupling, a Hubbard U or long-range dispersion forces.", "caveats": ["Its PAW files were made for PBE, and in tests two programs' LDA formation energies typically differed by 0.01 eV per atom, and by 0.02 in oxides."]}, "caution": "Some of these results are doubtful; see the notes after them.", "values": {"volume_Å3_per_atom": 21.22, "density_g_per_cm3": 6.87, "formation_energy_eV_per_atom": -0.661, "band_gap_eV": 0.0, "magnetic_order": "ferromagnetic", "net_spin_moment_μB_per_formula_unit": 7.0, "largest_atomic_spin_moment_μB": 6.71}, "structure": {"cell": {"a": 4.235, "c": 6.83}, "sites": [["Eu", "1a", 0, 0, 0], ["Cd", "2d", "1/3", "2/3", 0.3599], ["P", "2d", "1/3", "2/3", 0.7595]], "relaxed_in": "LDA", "starting_structure": "a calculated one from the Materials Project", "before_relaxation": {"space_group": "P-3m1", "cell": {"a": 4.34, "c": 7.133}, "sites": [["Eu", "1a", 0, 0, 0], ["Cd", "2d", "1/3", "2/3", 0.3616], ["P", "2d", "1/3", "2/3", 0.753]]}}, "notes_on_the_results": {"notes": ["Relaxed EuCd₂P₂: space group P-3m1, 5 atoms in the primitive cell, 21.22 Å³ per atom, 6.87 g/cm³", "Neighbours: Eu has 6 P at 2.95 Å and 6 Cd at 3.47 Å [EuP₆ octahedron]. Cd has 4 P (3 at 2.58 and 1 at 2.73 Å), 3 Cd at 3.11 Å and 3 Eu at 3.47 Å [CdP₄ tetrahedron]. P has 4 Cd (3 at 2.58 and 1 at 2.73 Å) and 3 Eu at 2.95 Å.", "Formation energy: −0.661 eV per atom, from bcc Eu (space group Im-3m, antiferromagnetic in LDA), hcp Cd (space group P6_3/mmc) and black P (space group Cmce; measured enthalpies usually start from red P or else from white P, which lies higher).", "Magnetism: ferromagnetic, with a net moment of 7.00 μB per formula unit (μ₀M = 0.769 T). The moments within atomic spheres, whose radii are about 0.4 of each atom's shortest bond and so grow with it, are Eu 6.71 μB.", "This is the lowest state found from seven collinear starts. On the structure relaxed from parallel spins, rougher runs with fewer k-points give the states these energies in meV per Eu, by the share of Eu–Eu pairs that are opposed: parallel, 0; none at 4.23 Å, all at 6.83 Å and none at 7.34 Å, +6.2; 1/3 at 4.23 Å, none at 6.83 Å and 2/3 at 7.34 Å, +13.2; 2/3 at 4.23 Å, none at 6.83 Å and 2/3 at 7.34 Å, +18.7. With the full k-points, and relaxed only where that promised a gain, the best other state lies 5.5 meV per Eu higher. The list leaves out further states, from +18.7 up.", "Band gap (LDA): none, as the valence and conduction bands overlap, by at least 0.28 eV. The density of states at the Fermi level, averaged over about 0.1 eV, is 0.12 per eV per atom. Its spin polarisation is 96%, in favour of the majority spin. It is on the verge of being a half-metal, and isn't counted as one: the minority spin has a gap of 1.02 eV, with the Fermi level within 0.05 eV of its upper edge. But LDA puts europium's filled 4f states too high, which often closes a gap, and makes what is said of the two spins unreliable. The electrons here nearly fill whole bands, so the real crystal may well be a semiconductor."], "on_the_method": {"caveats": ["The density of states at the Fermi level, averaged over about 0.1 eV, is 0.12 per eV per atom. Its spin polarisation is 96%, in favour of the majority spin. It is on the verge of being a half-metal, and isn't counted as one: the minority spin has a gap of 1.02 eV, with the Fermi level within 0.05 eV of its upper edge. But LDA puts europium's filled 4f states too high, which often closes a gap, and makes what is said of the two spins unreliable."]}}, "run_times": {"this_calculation": ["LDA single point, 9 runs (spin-polarised): from 4 s (5 atoms, 108 k-points) to 16 s (10 atoms, 588 k-points) on 4 vCPUs (AMD EPYC), summing to 77 s.", "LDA single point, 5 runs (spin-polarised, light settings): from 5 s (10 atoms, 288 k-points) to 22 s (20 atoms, 144 k-points) on 16 vCPUs (AMD EPYC), summing to 55 s.", "LDA relaxation (5 atoms, 450 k-points, spin-polarised, 8 steps): 14 s on 4 vCPUs (AMD EPYC).", "LDA single point with band energies, 2 runs (5 atoms, 1,176 k-points, spin-polarised): 7 s (bands at 231 k-points) and 11 s (bands at 823 k-points) on 16 vCPUs (AMD EPYC).", "LDA single point with band energies, 4 runs (5 atoms, 1,176 k-points, spin-polarised): from 11 s (bands at 7 k-points) to 12 s (bands at 6 k-points) on 4 vCPUs (AMD EPYC), summing to 46 s.", "Together these used 29 vCPU-minutes."]}}